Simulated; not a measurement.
{"formula": "Ti3Ir4Zn", "space_group": "Pmma", "property": "relaxed structure and formation energy", "method": {"name": "r²SCAN", "program": "our DFT code", "known_error": "On alloys and other crystals with few anions or none in our tests, it missed measured formation enthalpies by 0.05 eV per atom and volumes by 1.5% on average. Its competing phases and elements may have used any of our builds. Put on one zero, their energies agreed within 0.13 meV per atom in nine of ten, but about one magnetic run in fifty ended in another state."}, "notes": ["The values with spin–orbit coupling rest on a further run, with no atom moved. All the others leave it out. In our tests on six compounds, our DFT code and VASP differed by 0.01 eV per atom on average in the coupling's effect on the formation energy.", "The hull is built from a list of measured and predicted phases of these elements, in the same method. Most of those were relaxed by a learned potential and then loosely by DFT, which in a few left the potential's cell as it was.", "In our tests the cohesive energies of 22 transition metals missed by 0.4 eV per atom on average, and a compound carries its elements' errors in proportion.", "The states at the Fermi level are averaged over about 0.1 eV.", "A label such as Ti1 counts that element's sites, in the structure's order.", "The formation energy is relative to ω-Ti (lower in r²SCAN than its usual form), fcc Ir and hcp Zn.", "Our list of phases has no other structure of this formula, so none was compared."], "structure": {"cell": {"a": 8.871, "b": 5.883, "c": 4.46}, "sites": [["Ti", "2a", 0, 0, 0], ["Ti", "2e", 0.25, 0, 0.4573], ["Ti", "2f", 0.25, 0.5, 0.4413], ["Ir", "4h", 0, 0.2471, 0.5], ["Ir", "4k", 0.25, 0.2506, 0.9441], ["Zn", "2b", 0, 0.5, 0]], "relaxed_in": "r²SCAN", "before_relaxation": {"source": "a calculated one from the Alexandria database", "space_group": "Pmma", "cell": {"a": 8.951, "b": 5.885, "c": 4.508}, "sites": [["Ti", "2a", 0, 0, 0], ["Ti", "2e", 0.25, 0, 0.4479], ["Ti", "2f", 0.25, 0.5, 0.4278], ["Ir", "4h", 0, 0.2469, 0.5], ["Ir", "4k", 0.25, 0.2508, 0.9335], ["Zn", "2b", 0, 0.5, 0]]}}, "values": {"formation_energy_eV_per_atom": -0.821, "energy_above_hull_meV_per_atom": 57, "cohesive_energy_eV_per_atom": 6.32, "band_gap_eV": 0.0, "states_at_fermi_level_per_eV_per_atom": 0.76, "unenhanced_sommerfeld_coefficient_mJ_per_K2_per_mol_of_atoms": 1.8, "density_g_per_cm3": 13.95, "volume_Å3_per_atom": 14.55, "magnetic_order": "none", "formation_energy_with_spin_orbit_eV_per_atom": -0.809, "band_gap_with_spin_orbit_eV": 0.0, "states_at_fermi_level_with_spin_orbit_per_eV_per_atom": 0.77, "dimensions_of_bonding": 3, "is_polar": false, "nearest_neighbours_Å": {"Ti–Ir": 2.62, "Ir–Zn": 2.67}, "neighbours": {"Ti1": "8 Ir (4 at 2.66 and 4 at 2.67 Å), 2 Zn at 2.94 Å and 4 Ti (2 at 3.01 and 2 at 3.28 Å)", "Ti2": "8 Ir (2 at 2.62, 4 at 2.66 and 2 at 2.72 Å) and 6 Ti (2 at 2.94, 2 at 3.01 and 2 at 3.28 Å)", "Ti3": "8 Ir (2 at 2.66 and 6 at 2.68 Å), 2 Ti at 2.94 Å and 2 Zn at 2.97 Å", "Ir1": "6 Ti (4 at 2.66 and 2 at 2.68 Å), 2 Zn at 2.68 Å and 4 Ir (1 at 2.91, 2 at 2.97 and 1 at 2.98 Å)", "Ir2": "6 Ti at 2.62 to 2.72 Å, 2 Zn at 2.67 Å and 4 Ir (1 at 2.93, 1 at 2.95 and 2 at 2.97 Å)", "Zn": "8 Ir (4 at 2.67 and 4 at 2.68 Å) and 4 Ti (2 at 2.94 and 2 at 2.97 Å)"}, "lowest_mixture_of_other_formulas": [{"formula": "TiIr", "space_group": "Cmmm", "share_of_atoms": 0.5, "formation_energy_eV_per_atom": -0.957, "structure_is_from": "OQMD"}, {"formula": "TiIr2Zn", "space_group": "Fm-3m", "share_of_atoms": 0.5, "formation_energy_eV_per_atom": -0.801, "structure_is_from": "the Materials Project"}], "energy_above_that_mixture_meV_per_atom": 57}, "notes_on_the_results": {"notes": ["DFT reaches this structure both by itself and after a learned potential has taken the relaxation's first steps. No distortion of lower symmetry was looked for, except any that an order of spins or orbitals brings, so the crystal may be unstable against one.", "No lower state came from starting with parallel or opposed spins."]}, "run_times": {"relaxation_and_ground_state": ["The learned potential PET-MAD, first guess at the structure, which DFT may not use (16 atoms): 18 s on 4 vCPUs (AMD EPYC).", "Our DFT code, r²SCAN single point, 4 runs (16 atoms): from 11 s (140 k-points, light settings) to 20 s (36 k-points, spin-polarised) on 4 vCPUs (AMD EPYC), summing to 63 s.", "Our DFT code, r²SCAN single point, 9 runs: from 10 s (16 atoms, 140 k-points, spin-polarised, light settings) to 40 s (32 atoms, 72 k-points, spin-polarised, light settings) on 16 vCPUs, summing to 2.7 min.", "Our DFT code, r²SCAN relaxation, 2 runs (16 atoms): 6 s (72 k-points, 5 steps) and 37 s (180 k-points, 8 steps) on 16 vCPUs.", "Our DFT code, r²SCAN single point with band energies (16 atoms, 210 k-points, bands at 192 k-points): 30 s on 16 vCPUs (AMD EPYC).", "Our DFT code, r²SCAN single point with density of states (16 atoms, 108 k-points, 864-point k-mesh for the density of states): 14 s on 16 vCPUs (AMD EPYC).", "Our DFT code, r²SCAN+SOC single point with density of states (16 atoms, 108 k-points, 864-point k-mesh for the density of states): 54 s on 16 vCPUs (AMD EPYC).", "Together these used 86 vCPU-minutes."]}}